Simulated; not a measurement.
{"formula": "Fe2AlGe", "space_group": "Pm-3m", "property": "magnetic ordering temperature, exchange couplings and magnons", "method": {"name": "r²SCAN linear response, with a classical Monte Carlo", "program": "The DFT code and UppASD 6.0.2"}, "notes": ["The spins are turned slightly, with all the electrons free to relax, and the energy is mapped on E = −Σ J e·e over pairs of unit vectors, so a positive J favours parallel spins.", "The model leaves out anisotropy, which can hold a collinear order against a small gain.", "The Curie–Weiss temperature is much rougher than an ordering temperature, and can have the wrong sign where couplings compete.", "A coupling's neighbours are the number of such pairs that an atom of its first site has, on average.", "The remaining notes are on the crystal's structure and ground state.", "r²SCAN puts the magnetic metals Cr, Fe and Co too low in energy beside many of their compounds, so one that has been made can seem unstable, most of all where that element is among its competing phases.", "r²SCAN can give a metal moments that are too large, or that the real one lacks, and can choose the wrong order."], "caution": "Some of these results are doubtful; see the notes after them.", "values": {"curie_temperature_K": null, "mean_field_temperature_K": null, "curie_weiss_temperature_K": -1440, "model_keeps_the_order": false, "magnon_bandwidth_meV": null, "mean_spins_with_what_they_induce_μB": {"Fe": 1.23}, "chief_couplings": [{"pair": "Fe–Fe", "distance_Å": 2.81, "neighbours": 2.25, "spins": "opposed", "J_meV": -62.1}, {"pair": "Fe–Fe", "distance_Å": 2.81, "neighbours": 0.75, "spins": "parallel", "J_meV": 49.5}, {"pair": "Fe–Fe", "distance_Å": 2.95, "neighbours": 2.25, "spins": "opposed", "J_meV": -53.9}, {"pair": "Fe–Fe", "distance_Å": 2.95, "neighbours": 0.75, "spins": "parallel", "J_meV": 13.7}, {"pair": "Fe–Fe", "distance_Å": 3.98, "neighbours": 2.25, "spins": "parallel", "J_meV": -13.6}, {"pair": "Fe–Fe", "distance_Å": 3.98, "neighbours": 0.75, "spins": "opposed", "J_meV": -3.7}, {"pair": "Fe–Fe", "distance_Å": 4.08, "neighbours": 6, "spins": "25% opposed", "J_meV": {"from": -16.9, "to": -11.7}}, {"pair": "Fe–Fe", "distance_Å": 4.18, "neighbours": 1.5, "spins": "half opposed", "J_meV": -18.0}, {"pair": "Fe–Fe", "distance_Å": 4.18, "neighbours": 1.5, "spins": "parallel", "J_meV": -11.2}, {"pair": "Fe–Fe", "distance_Å": 5.77, "neighbours": 6, "spins": "parallel", "J_meV": {"from": -10.2, "to": 7.2}}]}, "structure": {"cell": {"a": 5.768}, "sites": [["Fe", "8g", 0.256, 0.256, 0.256], ["Al", "1a", 0, 0, 0], ["Al", "3d", 0.5, 0, 0], ["Ge", "1b", 0.5, 0.5, 0.5], ["Ge", "3c", 0, 0.5, 0.5]], "relaxed_in": "r²SCAN", "starting_structure": "a calculated one from the Open Quantum Materials Database"}, "ground_state": {"method": "r²SCAN", "program": "dft", "energy_above_hull_meV_per_atom": 195, "magnetic_order": "ferrimagnetic", "kind_of_order_is_decided_in_this_method": false}, "notes_on_the_results": {"notes": ["In this calculation it is a metal.", "All of one atom's couplings add up to: Fe +228 meV. In such a sum each counts as positive where it favours this order. The model fades them out between 12 and 24 Å, and each sum is of the faded ones, though the chief couplings are given whole. Couplings that aren't listed change these sums markedly. Pairs that the crystal's symmetry relates have different couplings in this order, which no Heisenberg model on a rigid lattice would give. One cause may be that the order strains the cell, so that the pairs' lengths differ from those listed by up to 0.07 Å. The couplings are therefore averaged, and then add up to: Fe +29.9 meV. In the model, parallel spins lie 222 meV per spin above this order, with the structure held.", "Cooled in UppASD, the model ends in another collinear order, 54 meV per spin below this order. That gain is 78.5% of the cooled state's energy. In that state the Fe–Fe pairs at 2.95 Å that are opposed in this order have a mean cosine of −0.34, and the Fe–Fe pairs at 4.08 Å that are parallel in this order have a mean cosine of −0.34. That is for the averaged couplings. With those that were calculated, a small turn lowers this order's energy.", "In a classical Monte Carlo (UppASD) the cooled state orders at 326 K, against 537 K in mean field. Since that state isn't the collinear order that was calculated, neither of its temperatures is given as a value. Couplings from small turns may not hold so far from the calculated order, so they suggest only that turning some spins would lower it. Pairs with the small moments of Fe carry 98% of the couplings. Such moments change their size as they turn, which the model leaves out, so the temperatures are rough. In a ferrimagnet the Curie–Weiss temperature describes only the susceptibility far above the transition, and says little about the transition itself.", "The response is on a k-mesh of 500 points, with a smearing of 0.1 eV.", "A metal's distant couplings converge slowly. In our test on 142 metals of up to 16 atoms, by the force theorem, a k-mesh 1.5 times as fine, with the couplings faded out by 36 Å, changed the mean-field temperature by a median 1%. It changed those stiffnesses and magnon speeds that we would give as values by a median 3%, and one in ten by over 14%, and it reversed the order's stability against small turns in 9 of the metals.", "The remaining notes are on the crystal's structure and ground state.", "The magnetic order is undecided, since the lowest states are too close to rank with confidence.", "In its magnetic order, a distortion strains the crystal by up to 0.2% and shifts atoms by up to 0.08 Å, which is averaged out in the structure that is given."]}, "run_times": {"this_property": ["r²SCAN single point (16 atoms, 108 k-points, spin-polarised, light settings): 18 s on 4 vCPUs (AMD EPYC).", "r²SCAN single point with exchange couplings (16 atoms, 500 k-points, spin-polarised): 29 min on 16 vCPUs (Intel Xeon).", "UppASD, classical Heisenberg Monte Carlo temperature scan with the model's ground state (8 spins and 9,800 couplings per cell, supercells of some thousands of spins): 13 min on 4 vCPUs (Intel Xeon).", "Together these used 8.7 vCPU-hours."]}}